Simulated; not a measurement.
{"formula": "HfMo2O8", "space_group": "P-31c", "property": "effective masses", "method": {"name": "r²SCAN+rVV10 without spin–orbit coupling or phonons, as the bare bands' conductivity masses, averaged over each edge's carriers at 300 K", "program": "The DFT code and BoltzTraP2 26.3.1", "known_error": "We have no test on bands as narrow as its holes', whose masses depend strongly on the functional, and whose real carriers often hop as small polarons, while in our tests the electrons' masses of 12 semiconductors were 8% off HSE06's."}, "notes": ["A carrier's mass is the harmonic mean over directions.", "The distance to the next band is the least at one k-point, among the states within 0.1 eV of the edge.", "Coordinates of k are in the reciprocal axes of the conventional cell.", "The remaining notes are on the crystal's structure and ground state.", "A real form can lie above another if it is made at high pressure or temperature. DFT can also misrank two forms, as r²SCAN puts rutile above anatase, and hcp Co above bcc.", "In a wide-gap oxide of Ti, V, Nb, Ta, Mo or W, the gap in r²SCAN+rVV10 is typically 0 to 15% below the measured edge of absorption, by our tests."], "values": {"electron_mass_mₑ": 1.1, "electron_masses_by_direction_mₑ": {"in the ab plane": 0.79, "along c": 7.2}, "electron_density_of_states_mass_mₑ": 2.2, "effective_density_of_conduction_states_at_300_K_per_cm3": 8.4e+19, "conduction_bottom_at": "Γ", "distance_to_the_next_conduction_band_eV": 0.0, "hole_mass_mₑ": 7.0, "hole_masses_by_direction_mₑ": {"in the ab plane": 5.5, "along c": 16}, "hole_density_of_states_mass_mₑ": 13, "effective_density_of_valence_states_at_300_K_per_cm3": 1.1e+21, "valence_top_at": "near k = (0.66, −0.33, 0.14)", "distance_to_the_next_valence_band_eV": 0.0}, "structure": {"cell": {"a": 10.069, "c": 11.401}, "sites": [["Hf", "2b", 0, 0, 0], ["Hf", "4f", "1/3", "2/3", 0.0296], ["Mo", "12i", 0.0166, 0.3429, 0.6529], ["O", "12i", 0.0052, 0.1693, 0.1047], ["O", "12i", 0.0514, 0.3643, 0.8001], ["O", "12i", 0.1634, 0.4966, 0.1307], ["O", "12i", 0.1618, 0.5008, 0.5721]], "relaxed_in": "r²SCAN+rVV10", "starting_structure": "a calculated one from the Materials Project"}, "ground_state": {"method": "r²SCAN+rVV10", "program": "dft", "energy_above_hull_meV_per_atom": 22, "magnetic_order": "none"}, "notes_on_the_results": {"notes": ["Two bands meet at the conduction bottom.", "The remaining notes are on the crystal's structure and ground state.", "The crystal lies 22 meV per atom above another structure of this formula, one from the Materials Project in space group C2/c."]}, "run_times": {"this_property": ["r²SCAN+rVV10 single point with band energies, 6 runs (66 atoms, 12 k-points): from 15 s (bands at 1 k-point) to 10 min (bands at 320 k-points) on 16 vCPUs (AMD EPYC), summing to 17 min.", "BoltzTraP2, band interpolation and Boltzmann transport (66 atoms, 30 bands, 147 irreducible k-points): 8 s on 4 vCPUs (AMD EPYC).", "Together these used 4.6 vCPU-hours."]}}